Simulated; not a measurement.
{"formula": "AgFeV2O7", "space_group": "P-1", "property": "magnetic ordering temperature, exchange couplings and magnons", "method": {"name": "r²SCAN+U (U = 2.5 eV on Fe and 1 eV on V) fit to collinear orders' energies, with a classical Monte Carlo", "program": "The DFT code and UppASD 6.0.2", "known_error": "On oxides and fluorides with a U it was mostly too low, and came within a quarter of the measured ordering temperature for 7 of 9 in our first test but only 1 of 11 in a second, where it gave 0.1 to 2 times the measured one, and it was far too high for a ferromagnetic iodide."}, "notes": ["The couplings are from the energies of collinear orders, with the relaxed crystal held. 18 runs were made, in cells of up to 44 atoms. The k-meshes have 18 to 36 points.", "The Curie–Weiss temperature is much rougher than an ordering temperature, and can have the wrong sign where couplings compete.", "A coupling's neighbours are the number of such pairs that an atom of its first site has, on average.", "With the same couplings, quantum spins S would have mean-field and Curie–Weiss temperatures (S + 1)/S times as large as these classical ones.", "With a U the couplings and magnons may still be too strong. Classical spins order too low, which can hide that in the temperature.", "The remaining notes are on the crystal's structure and ground state.", "In our tests on oxides, the gap in r²SCAN with a U missed measured ones by 0.5 eV on average, and was about as often too wide as too narrow.", "r²SCAN+U can choose the wrong magnetic order, or give one to a crystal that really has none."], "caution": "Some of these results are doubtful; see the notes after them.", "structure": {"cell": {"a": 5.618, "b": 7.456, "c": 7.65, "alpha": 64.89, "beta": 89.56, "gamma": 78.85}, "sites": [["Ag", "2i", 0.1682, 0.3363, 0.4601], ["Fe", "2i", 0.1756, 0.3182, 0.9756], ["V", "2i", 0.2975, 0.7817, 0.2467], ["V", "2i", 0.3052, 0.7766, 0.7127], ["O", "2i", 0.0801, 0.6543, 0.2269], ["O", "2i", 0.1018, 0.6349, 0.8605], ["O", "2i", 0.2089, 0.0156, 0.6608], ["O", "2i", 0.2238, 0.0241, 0.0901], ["O", "2i", 0.321, 0.7514, 0.4895], ["O", "2i", 0.4114, 0.3014, 0.1749], ["O", "2i", 0.4287, 0.3289, 0.7939]], "relaxed_in": "r²SCAN+U (U = 2.5 eV on Fe and 1 eV on V)", "starting_structure": "a measured one from the Crystallography Open Database"}, "values": {"neel_temperature_K": 6.5, "mean_field_temperature_K": 15, "curie_weiss_temperature_K": -15, "model_keeps_the_order": true, "magnon_bandwidth_meV": 1.6, "fastest_magnon_speed_km_per_s": 0.88, "mean_spins_with_what_they_induce_μB": {"Fe": 5.0}, "chief_couplings": [{"pair": "Fe–Fe", "distance_Å": 3.19, "neighbours": 1, "spins": "opposed", "J_meV": -1.22}, {"pair": "Fe–Fe", "distance_Å": 5.05, "neighbours": 1, "spins": "opposed", "J_meV": -0.95}, {"pair": "Fe–Fe", "distance_Å": 5.27, "neighbours": 1, "spins": "opposed", "J_meV": -0.95}, {"pair": "Fe–Fe", "distance_Å": 5.35, "neighbours": 1, "spins": "opposed", "J_meV": -0.8}]}, "ground_state": {"method": "r²SCAN+U", "program": "dft", "energy_above_hull_meV_per_atom": 0, "magnetic_order": "antiferromagnetic"}, "notes_on_the_results": {"notes": ["They are fitted to E = −Σ J e·e over pairs of unit vectors, so a positive J favours parallel spins. There are 7 couplings, out to 7.5 Å, which take in those of longer bonds. Of the couplings, 3 are too small to tell from none, and taken as none. The fit misses the energies by 0.15 meV per spin, where those energies span 4.1 meV per spin. So large a misfit could hide weak couplings that matter, so the results are rough.", "All of one atom's couplings add up to: Fe +3.92 meV. In such a sum each counts as positive where it favours this order. In the model, parallel spins lie 3.9 meV per spin above this order, with the structure held.", "In the model this order is stable against every small turn, so no spiral, canting or other order lies lower.", "In one direction its order has next to no stiffness, since its layers or chains are hardly coupled or since couplings cancel, and a lone layer or chain of such spins never quite orders. So the Monte Carlo's figure is only an estimate: the temperature at which the order spreads across the finite sample that was simulated, or across one of its layers. Whether and where the real crystal orders would depend on its anisotropy and on quantum fluctuations, which are left out.", "The magnons are from linear spin-wave theory without anisotropy. The long waves' speed in the slowest direction couldn't be settled."]}, "run_times": {"this_property": ["r²SCAN+U single point, 18 runs (spin-polarised): from 18 s (22 atoms, 36 k-points) to 74 s (44 atoms, 18 k-points) on 16 vCPUs (AMD EPYC), summing to 12 min.", "UppASD, classical Heisenberg Monte Carlo temperature scan with the model's ground state and spin waves (4 spins and 8 couplings per cell, supercells of some thousands of spins): 51 s on 16 vCPUs (AMD EPYC).", "Together these used 3.4 vCPU-hours."]}}